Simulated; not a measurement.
{"formula": "Cs2AgTaS4", "space_group": "Fddd", "property": "large polarons", "method": {"name": "r²SCAN+rVV10, by Fröhlich's model and Feynman's solution of it, from the band masses, the Born charges and the vibrations at Γ, with the response to a field in r²SCAN", "program": "dft", "known_error": "In our tests on six simple semiconductors and halides, the electrons' coupling lay within 20% of the value that follows from measurements in five (listed by Devreese, arXiv:cond-mat/0004497) and was half of it in CuCl (whose measured phonon we took from memory), and holes, edges of d or f bands and compounds of Pb, Bi or Po weren't tested."}, "notes": ["Spin–orbit coupling is left out. Where an edge is made of the levels of Ta, other than s levels, it can change that carrier's mass severalfold, and the other values change with the mass.", "Masses are in electron masses, at the polar phonons' energy from each band edge, and α is the Fröhlich coupling. The model leaves out short-range forces, which can trap a carrier whatever its α.", "Here k is in the reciprocal vectors of the cell that is given.", "The remaining notes are on the crystal's structure and ground state.", "r²SCAN+rVV10 puts Cu's and Ag's filled d levels too high, so such a compound's gap is typically 0.6 to 1.1 eV too narrow, and can close."], "caution": "Some of these results are doubtful; see the notes after them.", "structure": {"origin_choice": 2, "cell": {"a": 5.954, "b": 14.031, "c": 24.372}, "sites": [["Cs", "16g", 0.125, 0.125, 0.4452], ["Ag", "8a", 0.125, 0.125, 0.125], ["Ta", "8b", 0.125, 0.125, 0.625], ["S", "32h", 0.0907, 0.2789, 0.9297]], "relaxed_in": "r²SCAN+rVV10", "starting_structure": "a measured one from the Crystallography Open Database"}, "values": {"electron_frohlich_coupling": null, "electron_polaron_binding_meV": null, "electron_polaron_mass_m_e": null, "hole_frohlich_coupling": null, "hole_polaron_binding_meV": null, "hole_polaron_mass_m_e": null, "mean_longitudinal_polar_phonon_meV": null}, "ground_state": {"method": "r²SCAN+rVV10", "program": "dft", "energy_above_hull_meV_per_atom": 0, "magnetic_order": "none"}, "notes_on_the_results": {"notes": ["A polar vibration is so soft that the coupling depends on small errors in the forces. The lowest polar one lies at 40 cm⁻¹, and its kinetic energy is 85% Cs and 11% Ag. Adding (2.5 meV)² to the square of each vibration's energy changes the coupling by more than our limit of 8%.", "ε∞ is 3.79 and ε₀ is 6.24, and 1/ε∞ − 1/ε₀, as a mean over directions, is 0.104. The longitudinal polar modes that screen most lie between 5 and 52 meV. One mean stands for them only roughly. Of all this, only ε∞ counts as a value.", "Electrons, at a point near k = (0, 0.83, 0): the conductivity mass is 1.1, and α uses ⟨√m⟩² = 1.1. Summed over the polar modes, α is 3.57, and with a mean phonon of 15 meV the length √(ħ/2mω) is 15.0 Å. The polaron is bound by 57.2 meV, and its mass is 2.5. At 0.37 Å⁻¹ from this edge the band is still within 0.04 eV of it, where even the heaviest fitted mass would put it 0.35 eV away. So the band is flatter along that way than the model takes it to be, or has another valley there, and these carriers' values are rough. Another valley at a point near k = (0.45, 0, 0), 0.10 eV further from the gap, is left out. None of these numbers for the electrons counts as a value, since they rest on that soft vibration.", "Holes, at a point near k = (0.51, 0, 0.05): the conductivity mass is 2.0, and α uses ⟨√m⟩² = 2.3. Summed over the polar modes, α is 5.14, and with a mean phonon of 15 meV the length √(ħ/2mω) is 10.5 Å. The polaron is bound by 84.6 meV, and its mass is 44. With the band's anisotropy, the coupling is taken to add to the polaron's mass as α = 7.53 would in a round band. By direction and band, the masses run from about 0.77 to 8.0 or more, so one mass stands for them only roughly. The polaron's mass is unsure, since at so strong a coupling it rises steeply with any error in α, and the carrier may trap itself. None of these numbers for the holes counts as a value, since they rest on that soft vibration.", "The lowest vibration at Γ, at 15 cm⁻¹, is too near zero to tell whether the crystal would distort."]}, "run_times": {"this_property": ["r²SCAN+rVV10 finite-difference Γ-point phonons with their ground state (16 atoms, 48 k-points): 2.7 min on 16 vCPUs (Intel Xeon).", "r²SCAN DFPT permittivity and Born charges with their ground state (16 atoms, 48 k-points, further k-points of its own for the field's response): 20 s on 16 vCPUs (AMD EPYC).", "r²SCAN+rVV10 single point with band energies, 4 runs (16 atoms, 20 k-points): from 5 s (bands at 15 k-points) to 18 s (bands at 99 k-points) on 16 vCPUs, summing to 48 s.", "r²SCAN+rVV10 single point with band energies, 3 runs (16 atoms, 20 k-points): from 12 s (bands at 1 k-point) to 19 s (bands at 7 k-points) on 4 vCPUs (Intel Xeon), summing to 49 s.", "Together these used 64 vCPU-minutes."]}}